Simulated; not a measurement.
{"formula": "PtAl2", "space_group": "Fm-3m", "property": "surface energy and work function", "of": {"face": "(1 0 0)", "terminations": ["Pt, with 2 Al at 1.48 Å beneath it as cut", "2 Al, with Pt at 1.48 Å beneath it as cut"]}, "method": {"name": "r²SCAN on a slab", "program": "dft", "known_error": "In our r²SCAN tests, work functions were 0.2 eV too low on average and up to 0.7 (37 faces of 16 crystals), and five elements' mean surface energies within 21% of measurement; compounds' are untested."}, "notes": ["The surface stress is rough: in our test on one face of a metal, it went from 0.8 to 1.9 N/m with the mesh and the thickness.", "The cut breaks 23.0 Pt–Al (2.56 Å) and 11.5 Al–Al (2.95 Å) bonds per nm², for the two new faces together.", "The slab's two sides differ, so its energy and stress are their means, and any pair of numbers is in the order of the terminations.", "The slab is bare and stoichiometric. A learned potential (PET-OMat) chose its cut and starting positions, from which r²SCAN relaxed it, with its middle held. A reconstruction may have been missed, and no other thickness was tried.", "The values leave out spin–orbit coupling."], "structure": {"cell": {"a": 5.904}, "sites": [["Pt", "4a", 0, 0, 0], ["Al", "8c", 0.25, 0.25, 0.25]], "relaxed_in": "r²SCAN", "starting_structure": "a measured one from the Crystallography Open Database", "slab": {"atoms": 30, "thickness_A": 14.8, "surface_cell": {"a": 5.9, "b": 5.9, "gamma": 90.0}}}, "values": {"mean_surface_energy_J_per_m2": 1.78, "work_function_eV": [4.37, 3.77], "mean_tensile_surface_stress_averaged_over_directions_N_per_m": 1.0, "outer_atoms_move_out_from_slab_middle_A": [{"Pt": -0.19}, {"Al": -0.21}]}, "ground_state": {"method": "r²SCAN", "program": "dft", "energy_above_hull_meV_per_atom": 0, "magnetic_order": "none"}, "notes_on_the_results": {"notes": ["Relaxing forms new Al–Al bonds of 2.81 Å in place of severed ones, and doubles the face's cell.", "Another cut of this face gives 1.86 J/m²."]}, "run_times": {"this_property": ["The learned potential PET-OMat, first guess at the structure, which DFT may not use (3 atoms): 9 s on 4 vCPUs (AMD EPYC).", "The learned potential PET-OMat, screening and relaxations of candidate slabs, 3 runs (at most 112 atoms): from 26 s (1 face) to 93 s (7 faces) on 16 vCPUs (AMD EPYC), summing to 2.5 min.", "r²SCAN relaxation in a fixed cell, 5 runs (cell with vacuum): from 16 s (15 atoms, 81 k-points, 3 steps) to 3.3 min (42 atoms, 36 k-points, 5 steps) on 16 vCPUs (AMD EPYC), summing to 6.2 min.", "r²SCAN single point, 4 runs: from 20 s (3 atoms, 3,380 k-points) to 58 s (6 atoms, 2,200 k-points) on 4 vCPUs (Intel Xeon), summing to 2.4 min.", "r²SCAN single point, 5 runs: from 19 s (21 atoms, 130 k-points, cell with vacuum) to 55 s (42 atoms, 65 k-points, cell with vacuum) on 16 vCPUs, summing to 3.3 min.", "Together these used 3.4 vCPU-hours.", "These runs were for 5 cuts of its faces together."]}}